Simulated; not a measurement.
{"formula": "Cs2CdGe3S8", "space_group": "P2_12_12_1", "property": "a calculation that gave no result", "of": "a U for most anions' p and metals' d shells, and the gap", "method": {"name": "ACBN0, starting from the crystal as relaxed in r²SCAN+rVV10", "program": "Octopus 16.4", "in_general": "ACBN0 gives most anions' p shells and most metals' filled or filling d shells a U, from their Hartree–Fock energy, self-consistently in PBEsol without spin–orbit coupling. Its orbitals aren't orthogonalised, which can change gaps by 1 eV. A magnet starts from its ground state's order, and its orbitals' states aren't searched. On 67 crystals, four magnetic, our tests missed measured gaps by 0.5 eV on average, and by up to 2.4. Our own scripts read the gaps from them."}, "notes": ["Its times may leave out other runs that it had begun."], "structure": {"cell": {"a": 7.422, "b": 12.317, "c": 17.122}, "sites": [["Cs", "4a", 0.2314, 0.1901, 0.3485], ["Cs", "4a", 0.2466, 0.1273, 0.9469], ["Cd", "4a", 0.026, 1, 0.6527], ["Ge", "4a", 0.0258, 0.5291, 0.3455], ["Ge", "4a", 0.2339, 0.5503, 0.6762], ["Ge", "4a", 0.2398, 0.5582, 0.017], ["S", "4a", 0.0025, 0.1216, 0.7713], ["S", "4a", 0.0056, 0.4186, 0.2383], ["S", "4a", 0.0088, 0.1201, 0.5319], ["S", "4a", 0.0095, 0.4094, 0.4477], ["S", "4a", 0.2137, 0.1309, 0.1506], ["S", "4a", 0.2153, 0.3744, 0.6377], ["S", "4a", 0.2317, 0.382, 0.0539], ["S", "4a", 0.2369, 0.3696, 0.8428]], "relaxed_in": "r²SCAN+rVV10", "starting_structure": "a measured one from the Crystallography Open Database"}, "notes_on_the_results": {"notes": ["The calculation was stopped at our limit on time or memory, which doesn't show that ACBN0 fails here."]}, "run_times": {"this_calculation": ["Octopus, PBEsol ACBN0 self-consistent DFT+U ground state, unfinished (56 atoms, 2×2×2 k-mesh, 44×74×102 real-space grid): 9.8 h on 60 vCPUs (Intel Xeon)."]}}